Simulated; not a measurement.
{"formula": "Li2C6H4O8S2·2H2O", "space_group": "P-1", "property": "Bader charges", "method": {"name": "r²SCAN+rVV10, with Bader's analysis of the density", "program": "our DFT code", "known_error": "In our tests on over 100 crystals, our DFT code's and VASP's mean charges of an element differed by 0.01 e in the median, and by about 0.3 e at most, in perchlorates, where our DFT code's match a calculation with all the electrons."}, "notes": ["Sites are numbered by element in the order of the structure's list, and are given only where an element's atoms differ by 0.05 e or more.", "A Bader charge is not an oxidation state: in a salt it's usually smaller, and in an alloy it also counts how the atoms share the space.", "Our own script averages the atoms' charges, and gives any maximum of the density on a bond between two like atoms of a non-metal or metalloid to those atoms.", "The remaining notes are on the crystal's structure and ground state.", "The gap in r²SCAN+rVV10 is typically 20 to 30% too narrow, by our tests."], "values": {"mean_charges_e": {"Li": 0.91, "H": 0.51, "C": 0.15, "O": -1.36, "S": 3.41}, "charges_of_unlike_sites_e": {"H1": 0.64, "H2": 0.64, "H3": 0.11, "H4": 0.65, "C1": 0.03, "C2": -0.17, "C3": 0.59, "O1": -1.28, "O2": -1.45, "O3": -1.41, "O4": -1.43, "O5": -1.25}, "mean_basin_volumes_Å3": {"Li": 3.1, "H": 2.9, "C": 10.3, "O": 16.0, "S": 5.0}}, "structure": {"cell": {"a": 4.686, "b": 7.057, "c": 8.341, "alpha": 92.62, "beta": 95.51, "gamma": 101.29}, "sites": [["Li", "2i", 0.1804, 0.3529, 0.4726], ["H", "2i", 0.0032, 0.0753, 0.2818], ["H", "2i", 0.2344, 0.9757, 0.6078], ["H", "2i", 0.3348, 0.8078, 0.9541], ["H", "2i", 0.3718, 0.7324, 0.6853], ["C", "2i", 0.4065, 0.6729, 0.9729], ["C", "2i", 0.4048, 0.5984, 0.1241], ["C", "2i", 0.5022, 0.5744, 0.8471], ["O", "2i", 0.11, 0.8623, 0.6471], ["O", "2i", 0.0796, 0.5903, 0.3586], ["O", "2i", 0.1892, 0.8893, 0.2162], ["O", "2i", 0.4387, 0.2068, 0.5987], ["O", "2i", 0.5074, 0.641, 0.6972], ["S", "2i", 0.298, 0.7291, 0.2853]], "relaxed_in": "r²SCAN+rVV10", "starting_structure": "a measured one from the Crystallography Open Database"}, "ground_state": {"method": "r²SCAN+rVV10", "program": "our DFT code", "energy_above_hull_meV_per_atom": 126, "magnetic_order": "none"}, "notes_on_the_results": {"notes": ["The basins leave out 3% of the cell, where the density is under 0.001 electrons per bohr³."]}, "run_times": {"this_property": ["Our DFT code, r²SCAN+rVV10 single point with Bader charges (28 atoms, 160 k-points): 18 s on 16 vCPUs (AMD EPYC)."]}}